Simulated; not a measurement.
{"formula": "PbYbF7", "space_group": "P2_1", "property": "effective masses", "method": {"name": "r²SCAN without spin–orbit coupling or phonons, as the bare bands' conductivity masses, averaged over each edge's carriers at 300 K", "program": "The DFT code and BoltzTraP2 26.3.1"}, "notes": ["A carrier's mass is the harmonic mean over directions.", "The distance to the next band is the least at one k-point, among the states within 0.1 eV of the edge.", "A density-of-states mass is that of one band with both spins which would hold as many carriers.", "Spin–orbit coupling on its heavy atoms can change the masses markedly.", "The moments are held in their order, which a real crystal may have lost at 300 K. Another order, even of nearly the same energy, can halve or double a heavy mass.", "Values are capped at 50 mₑ. A heavier mass is only rough, and the interpolation's noise can make it far too light.", "The remaining notes are on the crystal's structure and ground state.", "r²SCAN binds trivalent Yb too weakly, by about 0.6 eV for each Yb atom beyond its usual error, and divalent YbCl₂ by 0.4, in our tests against measurement. It also puts Yb's filled 4f levels too high, which narrows the gap of a compound of divalent Yb or closes it.", "Beside the open 4f shell of trivalent Ce, Eu or Yb, the gap in r²SCAN usually opens at the 4f levels, and was 4 to 8 times too narrow in our tests on five oxides.", "With spin–orbit coupling a gap in r²SCAN is usually too narrow, so it needn't be nearer the real one than the gap without.", "r²SCAN can choose the wrong magnetic order, or give one to a crystal that really has none."], "caution": "Some of these results are doubtful; see the notes after them.", "structure": {"cell": {"a": 5.958, "b": 5.673, "c": 8.201, "beta": 102.6}, "sites": [["Pb", "2a", 0.1876, 0, 0.2699], ["Yb", "2a", 0.3468, 0.9925, 0.8123], ["F", "2a", 0.0347, 0.2143, 0.7352], ["F", "2a", 0.1065, 0.6979, 0.7365], ["F", "2a", 0.1192, 0.9733, 0.0131], ["F", "2a", 0.242, 0.9859, 0.5257], ["F", "2a", 0.3664, 0.3185, 0.2851], ["F", "2a", 0.4806, 0.795, 0.2926], ["F", "2a", 0.4955, 0.7122, 0.9826]], "relaxed_in": "r²SCAN", "starting_structure": "a guess, made by putting other elements into another crystal's structure, and relaxing or resizing it with learned potentials"}, "values": {"electron_mass_mₑ": "over 50", "electron_masses_by_direction_mₑ": {"along b": 37, "at 3° from [101]": "over 50", "at 22° from [10−1]": "over 50"}, "electron_density_of_states_mass_mₑ": 19, "effective_density_of_conduction_states_at_300_K_per_cm3": 2.1e+21, "conduction_bottom_at": "Γ", "distance_to_the_next_conduction_band_of_its_spin_eV": 0.0, "distance_to_the_conduction_bottom_of_the_other_spin_eV": 1.21, "hole_mass_mₑ": "over 50", "hole_masses_by_direction_mₑ": {"along b": "over 50", "at 20° from the normal to the bc plane": "over 50", "at 20° from c": "over 50"}, "hole_density_of_states_mass_mₑ": 26, "effective_density_of_valence_states_at_300_K_per_cm3": 3.3e+21, "valence_top_at": "Γ", "distance_to_the_next_valence_band_of_its_spin_eV": 0.0, "distance_to_the_valence_top_of_the_other_spin_eV": 0.99}, "ground_state": {"method": "r²SCAN", "program": "dft", "energy_above_hull_meV_per_atom": 0, "magnetic_order": "ferromagnetic", "kind_of_order_is_decided_in_this_method": false}, "notes_on_the_results": {"notes": ["Electrons, whose edge lies at Γ: 36.6 mₑ along b, 440 at 3° from [101] and 980 at 22° from [10−1], with a harmonic mean of 98. Their density-of-states mass, that of one band with both spins which would hold as many carriers as all their valleys do, is 18.9 mₑ. At the edge's own wavevector, the next band of its spin lies 0.11 eV higher. Among the states within 0.1 eV of the edge, that vertical distance falls to zero. The other spin's edge lies about 1.21 eV higher.", "Holes, whose edge lies at Γ: 72 mₑ along b, 780 at 20° from the normal to the bc plane and 940 at 20° from c, with a harmonic mean of 180. Their density-of-states mass, that of one band with both spins which would hold as many carriers as all their valleys do, is 25.7 mₑ. At the edge's own wavevector, the next band of its spin lies 0.03 eV lower. Among the states within 0.1 eV of the edge, that vertical distance falls to zero. The other spin's edge lies about 0.99 eV lower.", "HSE06 puts the conduction bottom in the other spin, so the electrons' masses may differ from these.", "The gap of these bands, 1.15 eV, is well under HSE06's, 4.96, so their edges may be other states than the real ones, or have other shapes.", "The remaining notes are on the crystal's structure and ground state.", "The magnetic order is undecided, since the lowest states are too close to rank with confidence.", "The gap depends on the order: in r²SCAN and on the same k-points, another state, with opposed spins and no net moment, has a gap that is 0.09 eV wider."], "on_the_method": {"known_error": "We have no test on magnets or on bands as narrow as its electrons' and holes', whose masses depend strongly on the functional, and whose real carriers often hop as small polarons."}}, "run_times": {"this_property": ["r²SCAN single point with band energies, 4 runs (18 atoms, 160 k-points, spin-polarised): from 29 s (bands at 59 k-points) to 1.8 min (bands at 63 k-points) on 16 vCPUs, summing to 4.7 min.", "BoltzTraP2, band interpolation and Boltzmann transport (18 atoms, 8 bands, 102 irreducible k-points): 5 s on 4 vCPUs (Intel Xeon).", "Together these used 75 vCPU-minutes."]}}